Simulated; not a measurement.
{"formula": "Mg4Se3S", "space_group": "Pmn2_1", "property": "point defect", "of": {"defect": "Br on Se's site", "site": ["Se", "2a", 0, 0.163, 0.6161]}, "method": {"name": "HSE06 supercell at one k-point, with the atoms held where r²SCAN+rVV10 left them after a search in PBEsol, and corrected for its size", "program": "VASP 6.6.1, with our DFT code for the band gap and the permittivities, and pydefect 0.10.1 for the correction", "known_error": "Twenty donors' levels were 0.13 eV from measured ones on average, but the eight deeper than 0.1 eV were 0.3 off and the worst 1.2."}, "notes": ["Charges from +1 to −1 were calculated, in a supercell of 48 atoms whose images lie 9.8 Å apart. There, at one mean-value k-point, away from Γ, VASP relaxed eleven defect structures with PBEsol, and then, with r²SCAN+rVV10, the best at each charge that the defect held. A relaxation stops, often at its first step in the second functional, once it is predicted to gain under 4 meV more in the first or 8 meV in the second, and that gain is counted. One that runs out of steps may have up to 50 meV left. The size correction (after Kumagai and Oba) uses a static permittivity of 6.4 to 7.0 by axis. Of two sites it is on the one that is lowest at a charge of +1, by 0.01 eV in PBEsol. Its other charges were started only there, and on another site its levels may differ.", "Only the nearest neighbours are listed, so longer bonds may be left out.", "The remaining notes are on the crystal's structure and ground state.", "The gap in r²SCAN+rVV10 is typically 20 to 30% too narrow, by our tests."], "caution": "Some of these results are doubtful; see the notes after them.", "structure": {"cell": {"a": 8.323, "b": 7.207, "c": 6.699}, "sites": [["Mg", "2a", 0, 0.1541, 0], ["Mg", "2a", 0, 0.8302, 0.4823], ["Mg", "4b", 0.2429, 0.6712, 0.0006], ["Se", "2a", 0, 0.163, 0.6161], ["Se", "4b", 0.2492, 0.3322, 0.1167], ["S", "2a", 0, 0.8316, 0.1162]], "relaxed_in": "r²SCAN+rVV10", "starting_structure": "a calculated one from the Alexandria database"}, "values": {"host_band_gap_eV": 3.86, "stable_charges": [1, 0], "further_charges_may_be_stable": true, "transition_levels": [{"charges": "+1/0", "above_valence_band_eV": null, "below_conduction_band_eV": null}]}, "ground_state": {"method": "r²SCAN+rVV10", "program": "our DFT code", "energy_above_hull_meV_per_atom": 29, "magnetic_order": "none"}, "notes_on_the_results": {"notes": ["VASP then ran HSE06 on two of the defect's structures and on the perfect cell, with the atoms held. Those are the states that were stable in r²SCAN or might become so, and the hybrid hasn't tested any other charge. The valence-band top is the perfect cell's highest level, moved by r²SCAN's step from its k-point to the true top, and the gap of 3.9 eV is HSE06's by our DFT code.", "As the Fermi level rises through the gap, the defect's charge goes from +1 to 0. (+1/0) isn't settled: at a charge of 0, the search for a trapped electron found only one that has at most a quarter of its orbital on any one atom, and whose depth this method can't give. It isn't known whether the defect can turn negative.", "Counting from the valence-band top, the study from r²SCAN+rVV10's energies, in the same gap, has (+1/0) not settled.", "At a charge of +1, it has 4 Mg at 2.73 to 2.91 Å, where Se had 4 Mg at 2.57 Å.", "These further numbers aren't settled. By HSE06's own states, at +1 and 0, (+1/0) lies 0.22 eV inside the conduction band.", "HSE06 often makes so wide a gap too narrow, by a few tenths of an eV or, in the widest, by over 2 eV, so levels may lie further from one edge or both than is given, and one just inside the true gap may be missed.", "The remaining notes are on the crystal's structure and ground state.", "Learned potentials relaxed some other structures of this formula and put them higher, and DFT didn't calculate them, so one may still be lower."]}, "run_times": {"this_property": ["Our DFT code, r²SCAN single point, 2 runs (16 atoms): 16 s (24 k-points) and 39 s (96 k-points) on 4 vCPUs (AMD EPYC).", "Our DFT code, r²SCAN single point with band energies (16 atoms, 24 k-points, bands at 72 k-points): 21 s on 16 vCPUs (AMD EPYC).", "Our DFT code, r²SCAN single point with band energies, 3 runs (16 atoms): from 16 s (24 k-points, bands at 5 k-points) to 25 s (54 k-points, bands at 4 k-points) on 4 vCPUs (AMD EPYC), summing to 60 s.", "Our DFT code, HSE06 single point (16 atoms, 3×3×3 k-mesh): 69 s on 16 vCPUs (AMD EPYC).", "Our DFT code, r²SCAN DFPT Γ-point phonons, permittivity and Born charges with their ground state (16 atoms, 24 k-points, further k-points of its own for the field's response): 83 s on 16 vCPUs (AMD EPYC).", "pydefect, finite-size charge corrections, 14 runs: 2 to 4 s each on 4 vCPUs, summing to 34 s.", "Its runs, timed or not, include those on the perfect crystal, and the semilocal search for the defect's structures."]}}